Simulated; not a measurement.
{"formula": "K8Bi2Po", "space_group": "Immm", "property": "electric field gradients and quadrupole couplings", "method": {"name": "r²SCAN+rVV10", "program": "dft", "known_error": "In our tests on 74 crystals, 83 quadrupole couplings of various elements lay typically 10% from the measured ones, and within 25% four times in five, though small ones can be far off."}, "notes": ["The gradients are for atoms at rest. Vzz is the tensor's principal value of largest size. A coupling is the size of eQVzz/h, for the isotope's tabulated quadrupole moment Q (Stone, IAEA, INDC(NDS)-0833, 2021, and for Bi arXiv:2503.19488). A site's number counts its element's sites in the structure's order. The gradients are calculated with harder PAW data than usual, which can change the gradients at elements other than Bi by about a tenth.", "Spin–orbit coupling is left out, which can move the gradients at and beside Bi and Po. In our tests it moved some heavy elements' by next to nothing, and Bi's in Bi₂Se₃ by over half.", "The remaining notes are on the crystal's structure and ground state.", "Nearly all the compounds of Po from which the hull is built are copies of like elements' compounds, so a missing competing phase is likelier than usual.", "The ground state's two gaps alone don't show whether spin–orbit coupling has inverted the bands.", "Without spin–orbit coupling, the gap in r²SCAN+rVV10 of a compound of Pb, Bi or Po can be far wider than the real one, as it is in PbTe and Bi₂Te₃.", "With spin–orbit coupling a gap in r²SCAN+rVV10 is usually too narrow, unless the bands are inverted, so it needn't be nearer the real one than the gap without."], "caution": "Some of these results are doubtful; see the notes after them.", "structure": {"cell": {"a": 5.966, "b": 8.494, "c": 17.935}, "sites": [["K", "4g", 0, 0.2819, 0], ["K", "4i", 0, 0, 0.1791], ["K", "8l", 0, 0.2332, 0.3456], ["Bi", "4j", 0.5, 0, 0.3199], ["Po", "2b", 0, 0.5, 0.5]], "relaxed_in": "r²SCAN+rVV10", "starting_structure": "a guess, made by putting other elements into another crystal's structure, with its cell estimated from like compounds, by learned potentials and a fit to DFT's volumes"}, "values": {"sites": {"K1": {"Vzz_1e21_V_per_m2": -1.46, "asymmetry": 0.12, "isotope": "39K", "quadrupole_coupling_size_MHz": 2.13, "highest_NQR_line_MHz": 1.07}, "K2": {"Vzz_1e21_V_per_m2": 0.72, "asymmetry": 0.54, "isotope": "39K", "quadrupole_coupling_size_MHz": 1.05, "highest_NQR_line_MHz": 0.553}, "K3": {"Vzz_1e21_V_per_m2": 0.61, "asymmetry": 0.94, "isotope": "39K", "quadrupole_coupling_size_MHz": 0.885, "highest_NQR_line_MHz": 0.503}, "Bi": {"Vzz_1e21_V_per_m2": -12.8, "asymmetry": 0.19, "Vzz_axis": "along a", "isotope": "209Bi", "quadrupole_coupling_size_MHz": 130, "highest_NQR_line_MHz": 21.6}, "Po": {"Vzz_1e21_V_per_m2": 19.9, "asymmetry": 0.27}}}, "ground_state": {"method": "r²SCAN+rVV10", "program": "dft", "energy_above_hull_meV_per_atom": 2, "magnetic_order": "none"}, "notes_on_the_results": {"notes": ["By Löwdin's projections, Bi's p orbital along the axis of Vzz holds 1.61 electrons, and the two across it 1.58 each on average. These counts move charge from anions to cations, so they compare only between sites with like neighbours, and to about 0.03 electron. In our tests an imbalance of under 0.2 electron followed the gradient poorly.", "Where the asymmetry is near 1, Vzz's sign and axis say little."]}, "run_times": {"this_property": ["r²SCAN+rVV10 single point with electric field gradients (11 atoms, 120 k-points, 800 eV cutoff): 52 s on 4 vCPUs (AMD EPYC).", "r²SCAN+rVV10 single point (11 atoms, 120 k-points): 35 s on 4 vCPUs (AMD EPYC).", "Together these used 5.8 vCPU-minutes."]}}